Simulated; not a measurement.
{"material": "amorphous SiO₂/largely crystalline HfO₂ with an oxide layer of 75% In and 25% Ca", "family": "dipole layers between amorphous silica and largely crystalline hafnia", "design": {"dopant": "Ca", "codopant": "In", "share": 75}, "added_cations_1e14_per_cm2": {"Ca": 1.81, "In": 5.44}, "method": "Learned potentials made this structure. NEP89 quenched the two films, and PET-MAD relaxed them, and then, with every mass set to 25 u, melted the middle of the stack at 5000 K, held it at 3200 K for 4.5 ps, cooled it to 1400 K in 9 ps and then to 100 K, and relaxed it. r²SCAN at 500 eV (PAW, Γ point, dipole correction) then relaxed it for up to 12 steps, towards 0.12 eV/Å. Atoms tagged 0 stayed where the potentials put them, and those tagged 2 moved as one body. The undoped stacks' and crystalline oxides' values were calculated beforehand in the DFT code, with the same PAW files. A threshold shift is the vacuum step of a blank, which is the same stack with a layer of HfO₂, less this stack's.", "check_against_measurements": "This method missed its check: for six elements, differences between mean shifts were 0.32 V off, where 0.25 was allowed and predicting no change gives 0.44. That supports a large change's direction, and not its size. The other quantities are unchecked. No measured shift was compared for Ca. No measured shift was compared for In.", "limits": "There is no silicon channel, gate metal or fixed charge, and the layer was put at the interface by hand. The potentials have no explicit long-range electrostatics. PET-MAD's energies favour large dipoles more than r²SCAN's do, so it probably exaggerates differences between layers. The slab's free faces can set its gap. The melt's height is fixed by an assumed volume for each oxide, which the added thickness mostly repeats.", "note": "This is one small glass. Its step scatters from glass to glass by 0.6 to 1.2 V, depending on the layer, so only the mean of many is a prediction. A state's shares are as the DFT code divides it among the atoms, and another division would give other shares.", "zero_of_the_shifts": "The blank only adds HfO₂ to HfO₂, which should shift nothing, yet its vacuum step lies 0.26 ± 0.05 V from that of the stack with no layer, for an unknown cause. So the zero of these shifts is unsure by about that much, and those from the blank were mostly more negative than the measured ones.", "threshold_shift_of_all_cells_V": {"mean": -0.485, "standard_error": 0.079, "cells": 127, "mean_from_the_stack_with_no_layer": -0.219}, "r2SCAN": {"vacuum_step_hafnia_less_silica_eV": -1.144, "slab_gap_eV": 3.049, "highest_filled_state_shares": {"Si": 0.0, "O": 0.95, "Hf": 0.02, "Ca": 0.0, "In": 0.02}, "lowest_empty_state_shares": {"Si": 0.03, "O": 0.57, "Hf": 0.03, "Ca": 0.01, "In": 0.35}, "threshold_shift_V": -0.948, "largest_force_left_eV_per_angstrom": 0.066, "dopants": {"Ca": {"effective_coordination_number": 4.72, "oxygen_bond_angstrom": 2.312, "share_of_its_oxygens_on_Si": 0.6, "share_of_its_oxygens_on_Hf": 0.3}, "In": {"effective_coordination_number": 4.58, "oxygen_bond_angstrom": 2.127, "share_of_its_oxygens_on_Si": 0.47, "share_of_its_oxygens_on_Hf": 0.37}}, "Si_O_Si_bridges": 42, "oxygens_on_one_Si": 12, "O_O_bonds": 0}, "structure_from_the_learned_potentials": {"cell_angstrom": [10.5, 10.5, 29.0], "elements": "Si O Si Si Si O O O O Si O O Si O O O O O Si O O Si O O Si Si O Si O Si O O O O Si O O Si O Si O O O Si Si O Si Si Si O Si O O O Si O O O O O O O O Si O O O O O Si O O O Hf Hf Hf Hf Hf Hf O Hf O Hf O O O O O Hf Hf O O O O Hf O O O Hf O O O O O Hf O O O O Hf Hf Hf Hf O O O O O O O O Hf O Hf O O O Hf O O O O Hf O O O O Hf O Hf O O Hf O O O O Ca O O In O In In Ca O O O In O O In In", "tags": "1111011000111011111000110010011000100100011110010011110001100100001101111212212111112121222112222111121212112122121122111121122111221122222212221111111111111111111", "positions_angstrom": [[10.228, 7.499, 11.343], [9.085, 2.02, 16.216], [6.184, 9.218, 11.216], [2.256, 7.33, 9.647], [8.864, 7.868, 6.425], [0.184, 1.625, 11.681], [0.912, 6.72, 10.447], [5.533, 2.681, 6.762], [7.373, 4.471, 6.122], [2.384, 2.802, 8.978], [2.999, 8.436, 13.719], [9.294, 3.887, 10.458], [4.807, 5.056, 12.002], [10.433, 10.126, 8.653], [7.434, 10.318, 11.239], [8.662, 1.374, 9.748], [9.19, 8.033, 10.218], [3.356, 1.731, 9.787], [7.912, 7.448, 9.461], [9.747, 3.645, 5.474], [7.304, 3.575, 8.567], [9.928, 2.061, 5.854], [6.107, 8.711, 12.712], [0.005, 8.882, 12.215], [4.35, 5.27, 8.882], [6.373, 3.944, 7.273], [2.859, 8.103, 10.985], [0.784, 9.171, 7.641], [3.167, 4.187, 8.763], [1.924, 4.73, 13.05], [0.652, 4.084, 12.254], [6.188, 0.344, 5.744], [8.029, 0.079, 7.589], [1.421, 7.861, 8.327], [0.149, 3.086, 11.062], [2.064, 2.247, 7.515], [4.922, 0.519, 8.096], [7.428, 1.436, 10.829], [10.311, 8.581, 6.504], [8.949, 4.845, 6.255], [3.718, 6.763, 8.962], [1.869, 6.353, 12.853], [1.937, 8.99, 19.618], [8.542, 4.493, 9.132], [4.752, 0.898, 9.674], [1.906, 10.106, 6.958], [2.13, 1.106, 6.381], [4.453, 9.924, 16.454], [5.07, 1.144, 6.596], [5.334, 5.141, 7.614], [2.254, 8.673, 15.158], [4.437, 6.619, 12.504], [5.998, 1.832, 10.195], [7.849, 5.845, 9.692], [7.746, 10.481, 5.983], [3.649, 1.097, 5.798], [9.071, 6.394, 5.75], [4.975, 5.006, 10.37], [7.982, 2.125, 12.15], [9.815, 1.931, 7.483], [0.899, 1.515, 5.383], [4.906, 10.062, 10.601], [9.45, 4.824, 7.812], [9.256, 0.728, 8.422], [8.181, 7.773, 7.91], [7.981, 8.925, 5.544], [3.389, 4.271, 12.451], [3.543, 3.676, 17.745], [8.751, 1.072, 5.266], [3.021, 7.43, 12.463], [6.571, 8.103, 10.082], [1.062, 3.129, 9.758], [0.013, 8.784, 17.965], [7.104, 9.141, 23.305], [5.452, 7.686, 18.359], [8.854, 6.556, 22.206], [5.352, 1.305, 22.203], [3.605, 4.893, 19.518], [5.352, 6.554, 22.207], [7.21, 6.277, 17.99], [7.053, 4.868, 19.531], [7.141, 1.121, 18.233], [8.804, 2.285, 18.219], [3.648, 6.436, 18.145], [1.851, 10.436, 23.674], [5.514, 5.83, 15.496], [0.107, 5.148, 21.726], [1.816, 6.283, 19.985], [0.104, 9.143, 23.305], [1.852, 6.555, 22.21], [0.1, 10.397, 21.721], [2.298, 7.411, 16.187], [8.797, 3.783, 19.691], [3.601, 10.392, 21.719], [0.104, 3.891, 23.307], [7.104, 2.418, 21.915], [1.851, 2.741, 23.731], [5.443, 6.3, 19.978], [8.875, 7.626, 18.515], [3.49, 1.211, 18.322], [8.843, 6.296, 20.061], [8.854, 7.992, 23.733], [0.065, 0.951, 18.1], [5.352, 10.433, 23.676], [7.145, 10.19, 19.651], [0.104, 7.674, 21.915], [1.397, 1.97, 16.147], [9.028, 10.181, 14.343], [8.851, 10.434, 23.68], [3.608, 10.24, 19.664], [8.854, 1.306, 22.205], [3.604, 9.141, 23.304], [0.129, 10.152, 19.628], [1.853, 7.995, 23.734], [5.364, 1.039, 20.007], [5.175, 0.842, 16.553], [7.105, 10.391, 21.72], [3.602, 7.667, 21.918], [5.374, 8.988, 19.899], [8.904, 8.999, 19.976], [3.02, 10.002, 15.685], [5.344, 2.167, 18.155], [0.103, 2.425, 21.912], [1.811, 2.306, 18.194], [0.058, 6.297, 18.08], [7.104, 7.668, 21.916], [8.85, 5.183, 23.677], [1.733, 7.502, 18.245], [8.903, 1.036, 20.048], [1.764, 1.019, 20.072], [5.353, 2.741, 23.73], [3.599, 5.14, 21.724], [0.095, 4.887, 19.566], [7.058, 3.635, 17.69], [7.101, 5.142, 21.722], [3.602, 2.418, 21.916], [5.351, 5.182, 23.679], [3.602, 3.89, 23.307], [8.855, 2.742, 23.733], [1.85, 1.307, 22.202], [1.854, 3.762, 19.707], [5.353, 7.992, 23.73], [7.103, 3.889, 23.305], [1.853, 5.184, 23.686], [0.687, 9.072, 15.083], [7.966, 7.231, 15.124], [5.333, 3.742, 19.647], [8.315, 4.504, 12.718], [7.207, 8.784, 18.131], [3.967, 9.174, 17.897], [6.003, 7.539, 14.369], [1.747, 4.449, 14.634], [0.059, 3.535, 15.658], [9.509, 8.089, 14.077], [3.452, 5.279, 16.041], [6.15, 4.693, 12.726], [9.484, 6.584, 12.47], [8.975, 4.581, 14.921], [7.405, 5.234, 16.056], [5.34, 8.633, 16.014], [0.082, 3.629, 17.88], [9.382, 0.313, 12.458], [10.386, 0.406, 15.895]]}, "structure_after_r2SCAN": {"cell_angstrom": [10.5, 10.5, 29.0], "elements": "Si O Si Si Si O O O O Si O O Si O O O O O Si O O Si O O Si Si O Si O Si O O O O Si O O Si O Si O O O Si Si O Si Si Si O Si O O O Si O O O O O O O O Si O O O O O Si O O O Hf Hf Hf Hf Hf Hf O Hf O Hf O O O O O Hf Hf O O O O Hf O O O Hf O O O O O Hf O O O O Hf Hf Hf Hf O O O O O O O O Hf O Hf O O O Hf O O O O Hf O O O O Hf O Hf O O Hf O O O O Ca O O In O In In Ca O O O In O O In In", "tags": "1111011000111011111000110010011000100100011110010011110001100100001101111212212111112121222112222111121212112122121122111121122111221122222212221111111111111111111", "positions_angstrom": [[10.272, 7.483, 11.284], [9.239, 1.989, 16.031], [6.196, 9.218, 11.172], [2.261, 7.325, 9.612], [8.864, 7.868, 6.425], [0.169, 1.692, 11.766], [0.948, 6.666, 10.408], [5.533, 2.681, 6.762], [7.373, 4.471, 6.122], [2.384, 2.802, 8.978], [3.102, 8.524, 13.562], [9.305, 3.888, 10.443], [4.872, 5.109, 11.931], [10.433, 10.126, 8.653], [7.448, 10.312, 11.184], [8.678, 1.383, 9.749], [9.216, 8.019, 10.181], [3.352, 1.732, 9.79], [7.923, 7.439, 9.452], [9.747, 3.645, 5.474], [7.304, 3.575, 8.567], [9.928, 2.061, 5.854], [6.153, 8.702, 12.662], [0.067, 8.877, 12.121], [4.35, 5.27, 8.882], [6.373, 3.944, 7.273], [2.829, 8.177, 10.898], [0.784, 9.171, 7.641], [3.167, 4.187, 8.763], [2.006, 4.778, 12.96], [0.747, 4.152, 12.148], [6.188, 0.344, 5.744], [8.029, 0.079, 7.589], [1.421, 7.861, 8.327], [0.168, 3.104, 11.045], [2.064, 2.247, 7.515], [4.922, 0.519, 8.096], [7.421, 1.436, 10.812], [10.311, 8.581, 6.504], [8.949, 4.845, 6.255], [3.718, 6.763, 8.962], [1.942, 6.405, 12.806], [2.107, 8.932, 19.413], [8.541, 4.492, 9.126], [4.746, 0.901, 9.669], [1.906, 10.106, 6.958], [2.13, 1.106, 6.381], [4.606, 9.855, 16.268], [5.07, 1.144, 6.596], [5.334, 5.141, 7.614], [2.379, 8.678, 15.011], [4.473, 6.675, 12.339], [5.995, 1.833, 10.174], [7.855, 5.84, 9.697], [7.746, 10.481, 5.983], [3.649, 1.097, 5.798], [9.071, 6.394, 5.75], [5.054, 4.985, 10.314], [7.956, 2.124, 12.134], [9.815, 1.931, 7.483], [0.899, 1.515, 5.383], [4.909, 10.063, 10.588], [9.45, 4.824, 7.812], [9.256, 0.728, 8.422], [8.181, 7.773, 7.91], [7.981, 8.925, 5.544], [3.468, 4.317, 12.368], [3.724, 3.611, 17.537], [8.751, 1.072, 5.266], [3.067, 7.488, 12.351], [6.577, 8.101, 10.045], [1.028, 3.068, 9.712], [0.184, 8.726, 17.757], [7.285, 9.071, 23.08], [5.616, 7.613, 18.135], [9.035, 6.487, 21.982], [5.532, 1.236, 21.979], [3.785, 4.821, 19.312], [5.532, 6.485, 21.983], [7.38, 6.196, 17.799], [7.22, 4.796, 19.343], [7.323, 1.044, 18.032], [8.972, 2.22, 18.033], [3.812, 6.364, 17.937], [2.031, 10.366, 23.45], [5.65, 5.746, 15.38], [0.288, 5.079, 21.502], [1.99, 6.224, 19.77], [0.284, 9.074, 23.081], [2.033, 6.486, 21.986], [0.28, 10.328, 21.497], [2.457, 7.388, 15.99], [8.968, 3.721, 19.483], [3.781, 10.323, 21.495], [0.284, 3.822, 23.083], [7.284, 2.348, 21.691], [2.031, 2.672, 23.507], [5.614, 6.229, 19.763], [9.046, 7.562, 18.289], [3.669, 1.143, 18.096], [9.032, 6.236, 19.837], [9.035, 7.923, 23.508], [0.239, 0.889, 17.886], [5.532, 10.364, 23.452], [7.31, 10.103, 19.431], [0.284, 7.604, 21.691], [1.554, 1.937, 15.939], [9.094, 10.13, 14.263], [9.031, 10.365, 23.456], [3.776, 10.182, 19.448], [9.034, 1.236, 21.981], [3.784, 9.072, 23.08], [0.3, 10.086, 19.413], [2.033, 7.926, 23.51], [5.536, 0.967, 19.784], [5.379, 0.745, 16.356], [7.285, 10.322, 21.496], [3.782, 7.598, 21.694], [5.542, 8.915, 19.68], [9.072, 8.93, 19.748], [3.145, 9.993, 15.563], [5.527, 2.086, 17.942], [0.283, 2.356, 21.688], [2.002, 2.252, 17.979], [0.244, 6.235, 17.851], [7.284, 7.598, 21.692], [9.03, 5.114, 23.453], [1.909, 7.451, 18.049], [9.089, 0.967, 19.828], [1.938, 0.961, 19.842], [5.533, 2.672, 23.505], [3.78, 5.071, 21.5], [0.271, 4.837, 19.351], [7.218, 3.557, 17.494], [7.281, 5.072, 21.497], [3.782, 2.349, 21.692], [5.531, 5.113, 23.455], [3.782, 3.82, 23.083], [9.035, 2.673, 23.509], [2.03, 1.238, 21.978], [2.033, 3.705, 19.49], [5.534, 7.923, 23.506], [7.284, 3.82, 23.081], [2.033, 5.115, 23.462], [0.807, 9.046, 14.94], [8.09, 7.163, 15.044], [5.508, 3.668, 19.447], [8.36, 4.503, 12.627], [7.368, 8.706, 17.91], [4.119, 9.099, 17.707], [6.145, 7.414, 14.222], [1.853, 4.461, 14.53], [0.198, 3.504, 15.491], [9.606, 8.065, 14.01], [3.596, 5.221, 15.874], [6.217, 4.833, 12.692], [9.533, 6.572, 12.407], [9.106, 4.532, 14.757], [7.539, 5.131, 15.908], [5.449, 8.536, 15.828], [0.254, 3.576, 17.685], [9.392, 0.274, 12.377], [10.543, 0.383, 15.715]]}, "run_times": ["melt and quench of 2 cells with the learned potential PET-MAD, 64 runs (163 atoms): 2,152 to 5,158 s each on 4 vCPUs (AMD EPYC, Intel Xeon).", "r²SCAN relaxation, 127 runs (163 atoms): 127 to 1,056 s each on 16 vCPUs (AMD EPYC, Intel Xeon).", "HSE06 single point, 4 runs (163 atoms): 449 to 488 s each on 16 vCPUs (AMD EPYC)."]}